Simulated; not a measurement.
{"material": "amorphous SiO₂/largely crystalline HfO₂ with an oxide layer of Pm, at 3.6×10¹⁴ cations/cm²", "family": "thinner and thicker dipole layers between amorphous silica and largely crystalline hafnia", "design": {"dopant": "Pm", "codopant": null, "share": 50, "cations": 4}, "added_cations_1e14_per_cm2": {"Pm": 3.63}, "method": "Learned potentials made this structure. NEP89 quenched the two films, and PET-MAD relaxed them, and then, with every mass set to 25 u, melted the middle of the stack at 5000 K, held it at 3200 K for 4.5 ps, cooled it to 1400 K in 9 ps and then to 100 K, and relaxed it. r²SCAN in our DFT code at 500 eV (PAW, Γ point, dipole correction) then relaxed it for up to 12 steps, towards 0.12 eV/Å. Atoms tagged 0 stayed where the potentials put them, and those tagged 2 moved as one body. The undoped stacks' and crystalline oxides' values were calculated beforehand in our DFT code, with the same PAW files. A threshold shift is the vacuum step of a blank, which is the same stack with a layer of HfO₂, less this stack's. The learned potential is poor for open 4f shells, so it melted La in place of Pm, and only the DFT relaxation tells the two apart. There Pm is trivalent, with its 4f electrons held in the core, so their levels are left out of the gap. The blank's layer has as many cations as this one. What HSE06 adds to the blank is taken from a blank with eight. No cell was tested for whether bonds still join the silica to the hafnia.", "check_against_measurements": "At this dose the method failed its check. With La, Al and Y, mean shifts from the blank were 0.165 V off, where predicting no shift gives 0.166, though the three came out in the measured order. From the stack with no layer, which wasn't the check's zero, they were 0.05 V off. The measured values were interpolated or scaled from other doses, and the other elements and quantities are unchecked at this one. No measured shift was compared for Pm.", "limits": "There is no silicon channel, gate metal or fixed charge, and the layer was put at the interface by hand. The potentials have no explicit long-range electrostatics. PET-MAD's energies favour large dipoles more than r²SCAN's do, so it probably exaggerates differences between layers. The slab's free faces can set its gap. The melt's height is fixed by an assumed volume for each oxide, which the added thickness mostly repeats.", "note": "This is one small glass. Its step scatters from glass to glass by 0.6 to 1.2 V, depending on the layer, so only the mean of many is a prediction. A state's shares are as our DFT code divides it among the atoms, and another division would give other shares.", "caution": "Some of these results are doubtful; see the notes after them.", "zero_of_the_shifts": "The blank only adds HfO₂ to HfO₂, which should shift nothing, yet its vacuum step lies 0.21 ± 0.05 V from that of the stack with no layer, for an unknown cause. So the zero of these shifts is unsure by about that much, and those from the blank were mostly more negative than the measured ones.", "threshold_shift_of_all_cells_V": {"mean": -0.421, "standard_error": 0.082, "cells": 128, "mean_from_the_stack_with_no_layer": -0.207}, "r2SCAN": {"vacuum_step_hafnia_less_silica_eV": -0.776, "slab_gap_eV": 4.253, "highest_filled_state_shares": {"Si": 0.0, "O": 0.95, "Hf": 0.05, "Pm": 0.0}, "lowest_empty_state_shares": {"Si": 0.22, "O": 0.61, "Hf": 0.12, "Pm": 0.05}, "threshold_shift_V": -0.967, "largest_force_left_eV_per_angstrom": 0.11, "dopants": {"Pm": {"effective_coordination_number": 5.16, "oxygen_bond_angstrom": 2.366, "share_of_its_oxygens_on_Si": 0.31, "share_of_its_oxygens_on_Hf": 0.69}}, "Si_O_Si_bridges": 44, "oxygens_on_one_Si": 8, "O_O_bonds": 0}, "structure_from_the_learned_potentials": {"cell_angstrom": [10.5, 10.5, 28.0], "elements": "Si O O O O O O Si O Si O O Si O Si Si O O O O O O O Si O Si Si Si O Si O O Si O Si O O O Si Si O O O O O O Si Si O O O O O O Si Si O O O O O Si Si O O O O Si O Si O Si O Hf Hf O Hf Hf Hf O O Hf Hf O O Hf Hf O Hf O O O O O O O Hf O Hf Hf O O O Hf O O O O O O Hf O O Hf O O O Hf O O O Hf O O O Hf O Hf O O O O O O O Hf Hf O Hf Hf O O O O O Pm O O O O O Pm Pm Pm", "tags": "0001010101010001011001101010100111000001011010011110001100101100101111101222212122212212112121222111122122112211111112222221122111212121122121111111111111", "positions_angstrom": [[4.192, 7.309, 6.226], [10.113, 2.678, 6.902], [5.676, 0.878, 5.104], [2.8, 1.796, 12.769], [7.445, 2.252, 6.61], [4.17, 8.322, 12.504], [2.158, 2.069, 6.381], [4.926, 8.222, 13.939], [2.629, 6.923, 5.999], [1.969, 0.676, 11.907], [1.363, 6.406, 8.327], [2.575, 7.66, 10.44], [7.486, 5.762, 8.561], [6.693, 7.176, 8.447], [5.198, 10.013, 5.923], [8.106, 9.543, 10.369], [8.448, 8.192, 6.36], [7.777, 4.591, 9.724], [7.503, 2.527, 11.057], [10.499, 6.681, 5.959], [5.989, 3.708, 5.236], [3.393, 2.983, 10.46], [10.465, 7.558, 10.147], [3.377, 1.341, 7.176], [10.062, 8.07, 12.693], [1.363, 6.176, 6.699], [9.972, 9.706, 12.758], [5.959, 2.256, 5.986], [0.876, 6.259, 15.062], [1.162, 3.162, 7.062], [6.44, 9.789, 6.944], [9.918, 3.475, 10.447], [1.363, 6.762, 9.882], [9.335, 10.14, 11.301], [8.837, 1.728, 7.207], [5.156, 6.067, 5.867], [8.263, 9.516, 8.763], [6.666, 4.734, 7.606], [5.213, 7.354, 9.064], [0.011, 4.607, 11.468], [4.788, 8.552, 5.32], [5.187, 1.694, 11.777], [5.159, 6.086, 10.073], [4.737, 2.256, 7.086], [6.863, 10.448, 10.851], [1.644, 3.34, 8.618], [6.424, 5.077, 6.012], [6.723, 1.276, 11.766], [9.202, 9.997, 14.128], [2.995, 10.16, 11.187], [0.442, 4.111, 12.902], [8.926, 6.031, 7.877], [8.643, 1.626, 8.814], [3.774, 10.405, 6.592], [3.932, 2.672, 11.957], [8.481, 3.016, 9.874], [4.245, 7.67, 7.824], [7.83, 5.786, 5.512], [4.934, 8.681, 10.002], [1.404, 4.589, 6.376], [9.281, 5.746, 11.736], [9.465, 7.325, 11.387], [8.938, 6.659, 6.367], [8.978, 0.225, 6.595], [0.933, 10.392, 12.846], [2.813, 1.052, 8.674], [1.244, 5.402, 10.763], [2.242, 2.23, 9.623], [1.259, 1.498, 10.691], [3.679, 8.712, 11.027], [6.098, 9.296, 14.229], [8.029, 9.513, 7.152], [4.498, 4.494, 15.583], [9.549, 1.445, 22.469], [4.301, 9.279, 21.368], [0.802, 7.84, 22.893], [6.05, 1.444, 22.47], [1.022, 3.079, 17.366], [9.549, 6.695, 22.468], [4.317, 9.851, 18.988], [2.551, 8.162, 21.076], [7.799, 9.282, 21.371], [2.55, 6.691, 22.465], [4.111, 4.476, 19.159], [0.797, 5.399, 22.835], [0.8, 4.028, 21.367], [9.462, 5.354, 18.818], [7.795, 5.401, 22.842], [2.357, 0.304, 18.638], [0.822, 9.487, 19.232], [7.801, 2.594, 22.895], [7.915, 1.693, 15.991], [6.05, 2.914, 21.08], [2.559, 9.781, 16.985], [7.801, 7.843, 22.896], [4.299, 7.84, 22.894], [7.798, 4.031, 21.369], [2.472, 4.563, 17.135], [7.627, 7.945, 17.345], [6.227, 0.286, 18.78], [7.719, 9.359, 19.222], [2.55, 2.912, 21.074], [4.298, 2.59, 22.894], [4.326, 8.634, 17.059], [7.795, 0.152, 22.844], [9.538, 0.192, 20.884], [7.237, 1.197, 13.265], [5.539, 6.702, 13.854], [0.802, 2.59, 22.893], [2.546, 0.187, 20.883], [2.391, 5.702, 18.793], [8.19, 6.802, 18.75], [3.136, 7.3, 17.898], [4.434, 3.583, 17.45], [8.058, 1.298, 18.786], [9.268, 9.22, 17.047], [0.92, 3.23, 15.43], [0.8, 9.278, 21.367], [9.549, 8.166, 21.08], [6.045, 0.191, 20.884], [0.797, 0.149, 22.837], [4.3, 4.029, 21.367], [2.547, 5.437, 20.882], [5.699, 2.027, 17.949], [6.43, 4.33, 17.083], [6.05, 6.692, 22.469], [6.044, 5.44, 20.882], [6.263, 5.615, 15.504], [0.441, 1.258, 18.099], [0.563, 6.546, 18.211], [4.3, 0.149, 22.839], [9.516, 3.98, 17.184], [6.051, 8.165, 21.08], [6.266, 9.73, 17.013], [9.538, 5.441, 20.883], [7.499, 0.142, 14.874], [7.709, 2.903, 17.606], [9.55, 2.916, 21.08], [2.55, 1.442, 22.467], [9.535, 10.386, 18.714], [4.3, 5.398, 22.838], [8.151, 6.588, 15.924], [8.005, 4.015, 19.301], [0.83, 4.183, 19.221], [4.275, 4.054, 12.677], [9.549, 4.79, 14.791], [5.757, 7.175, 16.859], [3.824, 8.304, 15.132], [7.297, 4.703, 14.028], [2.897, 2.098, 17.812], [8.023, 7.966, 10.93], [2.462, 4.652, 14.462], [0.923, 8.01, 16.478], [6.183, 5.244, 11.987]]}, "structure_after_r2SCAN": {"cell_angstrom": [10.5, 10.5, 28.0], "elements": "Si O O O O O O Si O Si O O Si O Si Si O O O O O O O Si O Si Si Si O Si O O Si O Si O O O Si Si O O O O O O Si Si O O O O O O Si Si O O O O O Si Si O O O O Si O Si O Si O Hf Hf O Hf Hf Hf O O Hf Hf O O Hf Hf O Hf O O O O O O O Hf O Hf Hf O O O Hf O O O O O O Hf O O Hf O O O Hf O O O Hf O O O Hf O Hf O O O O O O O Hf Hf O Hf Hf O O O O O Pm O O O O O Pm Pm Pm", "tags": "0001010101010001011001101010100111000001011010011110001100101100101111101222212122212212112121222111122122112211111112222221122111212121122121111111111111", "positions_angstrom": [[4.192, 7.309, 6.226], [10.113, 2.678, 6.902], [5.676, 0.878, 5.104], [2.791, 1.806, 12.766], [7.445, 2.252, 6.61], [4.076, 8.019, 12.451], [2.158, 2.069, 6.381], [4.918, 7.881, 13.825], [2.629, 6.923, 5.999], [1.961, 0.648, 11.936], [1.363, 6.406, 8.327], [2.498, 7.679, 10.383], [7.486, 5.762, 8.561], [6.693, 7.176, 8.447], [5.198, 10.013, 5.923], [8.102, 9.518, 10.365], [8.448, 8.192, 6.36], [7.766, 4.568, 9.719], [7.491, 2.505, 11.073], [10.499, 6.681, 5.959], [5.989, 3.708, 5.236], [3.313, 3.017, 10.457], [10.385, 7.503, 10.076], [3.377, 1.341, 7.176], [10.151, 8.028, 12.608], [1.363, 6.176, 6.699], [9.974, 9.652, 12.716], [5.959, 2.256, 5.986], [0.908, 5.828, 15.126], [1.162, 3.162, 7.062], [6.44, 9.789, 6.944], [9.908, 3.441, 10.454], [1.308, 6.746, 9.874], [9.336, 10.122, 11.273], [8.837, 1.728, 7.207], [5.156, 6.067, 5.867], [8.263, 9.516, 8.763], [6.666, 4.734, 7.606], [5.213, 7.354, 9.064], [-0.008, 4.584, 11.471], [4.788, 8.552, 5.32], [5.137, 1.687, 11.61], [5.208, 6.077, 10.067], [4.737, 2.256, 7.086], [6.846, 10.428, 10.782], [1.644, 3.34, 8.618], [6.424, 5.077, 6.012], [6.66, 1.235, 11.708], [9.093, 9.838, 14.03], [3.016, 10.096, 11.321], [0.436, 4.027, 12.879], [8.926, 6.031, 7.877], [8.643, 1.626, 8.814], [3.774, 10.405, 6.592], [3.909, 2.663, 11.913], [8.469, 2.996, 9.884], [4.245, 7.67, 7.824], [7.83, 5.786, 5.512], [4.891, 8.667, 10.006], [1.404, 4.589, 6.376], [9.256, 5.708, 11.717], [9.443, 7.283, 11.362], [8.938, 6.659, 6.367], [8.978, 0.225, 6.595], [0.884, 10.42, 12.875], [2.813, 1.052, 8.674], [1.211, 5.391, 10.764], [2.21, 2.212, 9.622], [1.262, 1.425, 10.682], [3.638, 8.631, 11.034], [6.01, 9.037, 14.062], [8.029, 9.513, 7.152], [4.53, 4.097, 15.438], [9.657, 0.904, 22.336], [4.409, 8.737, 21.235], [0.91, 7.298, 22.759], [6.158, 0.902, 22.336], [1.091, 2.577, 17.215], [9.657, 6.153, 22.335], [4.427, 9.35, 18.84], [2.659, 7.621, 20.942], [7.907, 8.74, 21.238], [2.658, 6.15, 22.332], [4.206, 3.94, 19.007], [0.905, 4.858, 22.702], [0.908, 3.487, 21.233], [9.56, 4.873, 18.702], [7.903, 4.86, 22.708], [2.454, -0.177, 18.508], [0.938, 8.985, 19.101], [7.909, 2.052, 22.762], [7.955, 1.355, 15.862], [6.158, 2.373, 20.947], [2.632, 9.28, 16.883], [7.909, 7.301, 22.763], [4.407, 7.298, 22.761], [7.907, 3.49, 21.236], [2.534, 4.073, 16.986], [7.757, 7.467, 17.201], [6.343, -0.194, 18.64], [7.818, 8.856, 19.075], [2.658, 2.37, 20.941], [4.406, 2.049, 22.761], [4.42, 8.142, 16.965], [7.903, -0.389, 22.711], [9.646, -0.349, 20.751], [7.052, 1.055, 13.23], [5.666, 6.421, 13.704], [0.91, 2.049, 22.76], [2.654, -0.354, 20.75], [2.49, 5.175, 18.678], [8.277, 6.301, 18.602], [3.224, 6.782, 17.765], [4.502, 3.098, 17.277], [8.165, 0.799, 18.605], [9.485, 8.651, 16.976], [0.938, 2.807, 15.289], [0.909, 8.737, 21.234], [9.657, 7.625, 20.947], [6.153, -0.35, 20.751], [0.905, -0.392, 22.703], [4.408, 3.488, 21.234], [2.655, 4.896, 20.749], [5.78, 1.562, 17.842], [6.479, 3.883, 16.92], [6.158, 6.15, 22.335], [6.152, 4.899, 20.749], [6.301, 5.176, 15.34], [0.544, 0.751, 17.959], [0.678, 6.069, 18.229], [4.408, -0.393, 22.706], [9.583, 3.541, 17.053], [6.159, 7.623, 20.947], [6.392, 9.307, 16.843], [9.646, 4.9, 20.75], [7.374, -0.119, 14.746], [7.75, 2.471, 17.507], [9.658, 2.374, 20.947], [2.658, 0.901, 22.334], [9.647, 9.888, 18.593], [4.408, 4.856, 22.705], [8.241, 6.1, 15.802], [8.106, 3.525, 19.189], [0.931, 3.642, 19.077], [4.286, 4.023, 12.645], [9.594, 4.408, 14.787], [5.869, 6.739, 16.724], [3.865, 7.821, 15.057], [7.373, 4.363, 13.863], [2.977, 1.601, 17.623], [8.005, 7.955, 10.949], [2.428, 4.286, 14.463], [1.06, 7.529, 16.572], [6.207, 5.048, 11.907]]}, "notes_on_the_results": {"known_limit": "Where our DFT code holds a lanthanide's 4f shell in the core, it uses pslibrary's PAW files with an added f projector. That projector was set by agreement with VASP, so a repeat in VASP isn't wholly independent. "}, "run_times": ["melt and quench of 2 cells with the learned potential PET-MAD, 64 runs (154 atoms): 2,827 to 5,290 s each on 4 vCPUs (AMD EPYC).", "r²SCAN relaxation in our DFT code, 128 runs (154 atoms): 116 to 854 s each on 16 vCPUs (AMD EPYC, Intel Xeon).", "HSE06 single point in our DFT code, 4 runs (154 atoms): 492 to 603 s each on 16 vCPUs (AMD EPYC)."]}